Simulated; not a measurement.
{"material": "amorphous SiO₂/largely crystalline HfO₂ with an oxide layer of 75% Al and 25% Ti", "family": "dipole layers between amorphous silica and largely crystalline hafnia", "design": {"dopant": "Al", "codopant": "Ti", "share": 25}, "added_cations_1e14_per_cm2": {"Al": 5.44, "Ti": 1.81}, "method": "Learned potentials made this structure. NEP89 quenched the two films, and PET-MAD relaxed them, and then, with every mass set to 25 u, melted the middle of the stack at 5000 K, held it at 3200 K for 4.5 ps, cooled it to 1400 K in 9 ps and then to 100 K, and relaxed it. r²SCAN at 500 eV (PAW, Γ point, dipole correction) then relaxed it for up to 12 steps, towards 0.12 eV/Å. Atoms tagged 0 stayed where the potentials put them, and those tagged 2 moved as one body. The undoped stacks' and crystalline oxides' values were calculated beforehand in the DFT code, with the same PAW files. A threshold shift is the vacuum step of a blank, which is the same stack with a layer of HfO₂, less this stack's.", "check_against_measurements": "This method missed its check: for six elements, differences between mean shifts were 0.32 V off, where 0.25 was allowed and predicting no change gives 0.44. That supports a large change's direction, and not its size. The other quantities are unchecked. Measured with Al alone, in other stacks: +40 mV for each 10¹⁴/cm² (Suarez-Segovia et al., IEEE Electron Device Letters), and +0.12 V for 0.56 nm of its oxide (Zheng et al., IEEE Transactions on Electron Devices, 2022). Measured with Ti alone, in other stacks: about +0.25 V for 1 nm of its oxide (Maeng et al., Applied Physics Letters 96, 082905, 2010).", "limits": "There is no silicon channel, gate metal or fixed charge, and the layer was put at the interface by hand. The potentials have no explicit long-range electrostatics. PET-MAD's energies favour large dipoles more than r²SCAN's do, so it probably exaggerates differences between layers. The slab's free faces can set its gap. The melt's height is fixed by an assumed volume for each oxide, which the added thickness mostly repeats.", "note": "This is one small glass. Its step scatters from glass to glass by 0.6 to 1.2 V, depending on the layer, so only the mean of many is a prediction. A state's shares are as the DFT code divides it among the atoms, and another division would give other shares.", "zero_of_the_shifts": "The blank only adds HfO₂ to HfO₂, which should shift nothing, yet its vacuum step lies 0.26 ± 0.05 V from that of the stack with no layer, for an unknown cause. So the zero of these shifts is unsure by about that much, and those from the blank were mostly more negative than the measured ones.", "threshold_shift_of_all_cells_V": {"mean": 0.167, "standard_error": 0.069, "cells": 128, "mean_from_the_stack_with_no_layer": 0.431}, "r2SCAN": {"vacuum_step_hafnia_less_silica_eV": -1.117, "slab_gap_eV": 3.364, "highest_filled_state_shares": {"O": 0.96, "Si": 0.0, "Hf": 0.03, "Al": 0.01, "Ti": 0.0}, "lowest_empty_state_shares": {"O": 0.2, "Si": 0.02, "Hf": 0.0, "Al": 0.0, "Ti": 0.77}, "threshold_shift_V": -0.5, "largest_force_left_eV_per_angstrom": 0.083, "dopants": {"Al": {"effective_coordination_number": 4.06, "oxygen_bond_angstrom": 1.778, "share_of_its_oxygens_on_Si": 0.24, "share_of_its_oxygens_on_Hf": 0.67}, "Ti": {"effective_coordination_number": 3.29, "oxygen_bond_angstrom": 1.802, "share_of_its_oxygens_on_Si": 0.57, "share_of_its_oxygens_on_Hf": 0.14}}, "Si_O_Si_bridges": 42, "oxygens_on_one_Si": 12, "O_O_bonds": 0}, "structure_from_the_learned_potentials": {"cell_angstrom": [10.5, 10.5, 29.0], "elements": "O O O O Si O Si O O O O O Si O O Si Si Si O Si Si O O O Si O Si O O Si O O O Si O O O O O Si Si O O Si O O O O O Si Si O O O O O O Si Si O Si O O O Si Si O O Si O O Si O O Hf Hf O O O O O O O O O Hf Hf O Hf O Hf Hf Hf Hf O O Hf O Hf O O O O O O O O Hf Hf O Hf Hf Hf O O O Hf O O O O O O Hf O Hf O O O O O O Hf Hf O O O Hf O O O O Hf Hf O O Al Al Al O Ti Al Al O O O Al O O O O O Ti O O", "tags": "101100001101111010111001000011101101111100010001011101000000111001010010112112121122211212111222212212111212222211222221211211111212212111122212111111111111111111111", "positions_angstrom": [[3.242, 8.277, 10.474], [8.443, 6.073, 7.996], [6.218, 5.131, 11.936], [5.85, 0.161, 12.324], [9.724, 2.888, 8.477], [2.887, 0.908, 8.182], [4.263, 3.494, 7.149], [10.034, 6.24, 5.986], [0.707, 8.976, 10.315], [2.101, 10.373, 11.758], [4.219, 4.968, 6.483], [7.474, 4.967, 14.192], [3.448, 1.82, 9.423], [5.468, 6.716, 10.114], [7.864, 5.945, 16.59], [7.697, 0.242, 6.007], [2.033, 1.446, 12.013], [8.454, 5.959, 6.363], [6.767, 1.929, 10.597], [2.58, 5.293, 12.398], [6.673, 5.738, 10.538], [3.634, 6.554, 8.344], [2.22, 6.694, 6.18], [8.365, 3.469, 12.164], [1.938, 1.7, 7.095], [7.77, 4.581, 5.772], [6.352, 8.117, 6.266], [4.83, 7.526, 6.122], [8.263, 6.308, 10.577], [5.935, 0.534, 10.749], [7.183, 4.506, 9.53], [3.028, 2.708, 6.393], [8.91, 8.838, 9.149], [8.653, 5.281, 9.34], [8.655, 2.882, 7.29], [9.26, 2.074, 9.895], [7.553, 9.426, 14.109], [0.944, 4.991, 12.4], [2.429, 2.185, 10.626], [8.256, 2.048, 11.187], [7.491, 9.409, 8.65], [9.236, 10.458, 5.563], [0.541, 7.594, 8.081], [1.943, 8.829, 11.333], [6.641, 9.567, 5.534], [3.904, 3.24, 8.742], [10.012, 4.357, 9.112], [6.669, 9.847, 9.961], [6.643, 8.289, 7.849], [3.831, 6.836, 9.949], [6.931, 4.127, 12.956], [6.721, 1.081, 14.741], [7.672, 0.173, 7.641], [3.266, 3.894, 12.706], [0.144, 10.117, 7.848], [0.609, 8.67, 5.68], [5.844, 3.1, 6.978], [0.024, 8.908, 8.929], [0.727, 7.261, 6.48], [7.322, 1.73, 5.455], [6.866, 5.034, 15.742], [0.639, 2.132, 12.479], [3.057, 5.778, 10.908], [1.306, 0.767, 5.923], [0.179, 10.134, 6.218], [7.127, 0.256, 13.343], [0.671, 2.4, 7.896], [5.269, 5.405, 15.725], [3.73, 6.478, 6.747], [7.495, 7.1, 5.72], [4.524, 0.85, 10.101], [7.357, 3.101, 6.361], [1.351, 1.945, 16.347], [3.697, 0.176, 18.623], [7.518, 7.118, 23.117], [8.934, 5.518, 18.244], [7.353, 2.264, 19.194], [8.666, 1.869, 23.545], [10.466, 8.905, 19.944], [8.992, 3.62, 21.732], [10.243, 1.49, 19.827], [10.353, 7.05, 17.892], [3.416, 5.365, 23.542], [1.019, 3.616, 21.539], [0.98, 8.868, 23.498], [1.472, 0.093, 19.446], [9.266, 8.796, 18.262], [8.668, 8.867, 23.545], [9.047, 1.808, 18.296], [6.267, 3.621, 21.532], [3.873, 8.862, 17.508], [3.393, 1.743, 17.224], [1.126, 6.992, 19.438], [7.519, 3.619, 23.119], [3.422, 8.872, 23.541], [6.226, 8.87, 23.486], [4.858, 8.871, 22.012], [3.026, 6.246, 13.641], [10.11, 8.869, 22.023], [3.421, 1.869, 23.541], [10.156, 5.547, 19.939], [3.738, 3.619, 21.724], [8.978, 8.852, 16.338], [4.626, 6.959, 17.985], [2.356, 5.511, 18.934], [3.742, 7.119, 21.732], [9.084, 1.049, 16.306], [4.858, 1.871, 22.012], [7.522, 0.117, 23.118], [0.977, 1.87, 23.5], [10.109, 1.87, 22.024], [2.271, 3.617, 23.122], [5.904, 0.375, 19.018], [5.332, 8.886, 19.796], [8.991, 7.122, 21.727], [6.221, 5.37, 23.489], [2.271, 7.119, 23.123], [6.268, 7.117, 21.53], [1.02, 7.122, 21.538], [7.886, 7.482, 18.876], [3.741, 0.122, 21.725], [9.804, 3.692, 17.577], [3.521, 9.072, 13.867], [2.276, 0.118, 23.124], [2.204, 2.088, 19.015], [6.055, 6.928, 19.384], [3.92, 3.733, 17.79], [2.313, 8.639, 18.952], [4.893, 5.064, 19.967], [0.974, 5.373, 23.49], [1.875, 4.748, 16.194], [8.664, 5.372, 23.542], [4.855, 5.368, 22.014], [3.113, 3.791, 19.596], [6.225, 1.872, 23.485], [7.907, 10.411, 18.404], [4.935, 2.228, 19.903], [3.552, 5.594, 16.758], [0.343, 10.357, 17.799], [8.994, 0.119, 21.732], [1.02, 0.118, 21.543], [6.269, 0.118, 21.532], [7.489, 10.027, 16.069], [10.105, 5.372, 22.018], [4.254, 2.562, 15.401], [5.865, 3.003, 13.33], [4.144, 2.849, 13.694], [2.769, 0.035, 14.508], [0.597, 3.583, 16.263], [10.276, 3.674, 14.68], [2.369, 7.836, 14.234], [6.272, 3.599, 19.724], [0.291, 0.454, 16.086], [5.549, 1.443, 17.308], [6.996, 3.521, 16.298], [3.067, 1.43, 13.344], [5.954, 2.275, 15.805], [2.871, 7.556, 16.156], [5.843, 9.405, 17.185], [7.217, 5.032, 19.202], [8.333, 0.92, 12.38], [1.106, 10.072, 14.816], [10.339, 3.694, 12.974], [1.446, 7.959, 12.579], [3.393, 10.489, 16.147]]}, "structure_after_r2SCAN": {"cell_angstrom": [10.5, 10.5, 29.0], "elements": "O O O O Si O Si O O O O O Si O O Si Si Si O Si Si O O O Si O Si O O Si O O O Si O O O O O Si Si O O Si O O O O O Si Si O O O O O O Si Si O Si O O O Si Si O O Si O O Si O O Hf Hf O O O O O O O O O Hf Hf O Hf O Hf Hf Hf Hf O O Hf O Hf O O O O O O O O Hf Hf O Hf Hf Hf O O O Hf O O O O O O Hf O Hf O O O O O O Hf Hf O O O Hf O O O O Hf Hf O O Al Al Al O Ti Al Al O O O Al O O O O O Ti O O", "tags": "101100001101111010111001000011101101111100010001011101000000111001010010112112121122211212111222212212111212222211222221211211111212212111122212111111111111111111111", "positions_angstrom": [[3.296, 8.21, 10.422], [8.443, 6.073, 7.996], [6.494, 5.178, 12.046], [6.129, 0.152, 12.35], [9.724, 2.888, 8.477], [2.887, 0.908, 8.182], [4.263, 3.494, 7.149], [10.034, 6.24, 5.986], [0.741, 8.926, 10.324], [2.267, 10.283, 11.748], [4.219, 4.968, 6.483], [8.233, 4.84, 13.985], [3.49, 1.808, 9.422], [5.548, 6.7, 10.143], [8.742, 5.783, 16.392], [7.697, 0.242, 6.007], [2.281, 1.344, 12.049], [8.454, 5.959, 6.363], [6.932, 1.898, 10.577], [2.917, 5.104, 12.319], [6.773, 5.769, 10.592], [3.634, 6.554, 8.344], [2.22, 6.694, 6.18], [8.687, 3.369, 11.993], [1.938, 1.7, 7.095], [7.77, 4.581, 5.772], [6.352, 8.117, 6.266], [4.83, 7.526, 6.122], [8.354, 6.344, 10.558], [6.045, 0.548, 10.765], [7.222, 4.518, 9.579], [3.028, 2.708, 6.393], [8.913, 8.846, 9.156], [8.681, 5.292, 9.337], [8.655, 2.882, 7.29], [9.396, 1.956, 9.789], [7.994, 9.248, 13.919], [1.298, 4.764, 12.37], [2.478, 2.125, 10.641], [8.454, 1.957, 11.091], [7.491, 9.409, 8.65], [9.236, 10.458, 5.563], [0.541, 7.594, 8.081], [2.02, 8.753, 11.309], [6.641, 9.567, 5.534], [3.904, 3.24, 8.742], [10.012, 4.357, 9.112], [6.659, 9.817, 9.954], [6.643, 8.289, 7.849], [3.918, 6.792, 9.925], [7.382, 4.106, 12.847], [7.459, 0.992, 14.569], [7.672, 0.173, 7.641], [3.726, 3.757, 12.577], [0.144, 10.117, 7.848], [0.609, 8.67, 5.68], [5.844, 3.1, 6.978], [0.024, 8.908, 8.929], [0.727, 7.261, 6.48], [7.322, 1.73, 5.455], [7.688, 4.913, 15.572], [0.935, 1.991, 12.676], [3.221, 5.643, 10.818], [1.306, 0.767, 5.923], [0.179, 10.134, 6.218], [7.548, 0.094, 13.192], [0.671, 2.4, 7.896], [6.096, 5.298, 15.533], [3.73, 6.478, 6.747], [7.495, 7.1, 5.72], [4.625, 0.924, 10.149], [7.357, 3.101, 6.361], [2.151, 1.78, 16.136], [4.56, -0.004, 18.398], [8.543, 6.949, 22.892], [9.855, 5.374, 18.04], [8.266, 2.098, 18.972], [9.691, 1.7, 23.32], [11.401, 8.735, 19.705], [10.017, 3.451, 21.507], [11.192, 1.317, 19.619], [11.268, 6.912, 17.646], [4.44, 5.196, 23.317], [2.043, 3.447, 21.314], [2.004, 8.699, 23.272], [2.381, -0.078, 19.227], [10.168, 8.64, 18.0], [9.692, 8.698, 23.32], [9.953, 1.622, 18.112], [7.291, 3.452, 21.307], [4.72, 8.69, 17.251], [4.22, 1.567, 17.027], [2.05, 6.836, 19.201], [8.543, 3.45, 22.893], [4.446, 8.703, 23.316], [7.25, 8.701, 23.261], [5.882, 8.702, 21.786], [3.383, 6.102, 13.507], [11.134, 8.7, 21.798], [4.446, 1.7, 23.316], [11.127, 5.395, 19.702], [4.762, 3.45, 21.499], [9.772, 8.733, 16.09], [5.532, 6.827, 17.763], [3.331, 5.374, 18.724], [4.767, 6.95, 21.507], [9.902, 0.92, 16.097], [5.882, 1.702, 21.786], [8.546, -0.052, 22.893], [2.002, 1.701, 23.274], [11.134, 1.701, 21.799], [3.296, 3.448, 22.896], [6.794, 0.22, 18.776], [6.297, 8.726, 19.605], [10.015, 6.953, 21.501], [7.246, 5.2, 23.264], [3.296, 6.95, 22.897], [7.293, 6.948, 21.305], [2.045, 6.952, 21.313], [8.815, 7.322, 18.651], [4.766, -0.048, 21.5], [10.687, 3.516, 17.468], [4.071, 8.843, 13.571], [3.3, -0.051, 22.898], [3.112, 1.931, 18.823], [6.982, 6.786, 19.157], [4.806, 3.554, 17.582], [3.219, 8.474, 18.703], [5.864, 4.891, 19.732], [1.998, 5.204, 23.265], [2.716, 4.565, 16.049], [9.688, 5.202, 23.316], [5.88, 5.199, 21.788], [4.056, 3.617, 19.405], [7.25, 1.702, 23.26], [8.782, 10.245, 18.184], [5.872, 2.074, 19.679], [4.385, 5.447, 16.603], [1.187, 10.219, 17.592], [10.019, -0.05, 21.507], [2.044, -0.051, 21.317], [7.294, -0.051, 21.307], [8.274, 9.913, 15.854], [11.13, 5.203, 21.792], [4.927, 2.391, 15.222], [6.379, 2.95, 13.282], [4.641, 2.718, 13.545], [3.495, -0.162, 14.305], [1.432, 3.427, 16.136], [10.864, 3.657, 14.738], [2.853, 7.735, 14.116], [7.223, 3.45, 19.502], [1.078, 0.307, 15.896], [6.377, 1.296, 17.072], [7.77, 3.39, 16.086], [3.524, 1.303, 13.206], [6.669, 2.199, 15.573], [3.662, 7.39, 15.977], [6.696, 9.264, 16.992], [8.184, 4.881, 19.022], [8.659, 0.742, 12.143], [1.874, 9.814, 14.713], [10.641, 3.596, 13.055], [1.704, 7.862, 12.597], [4.236, 10.311, 15.894]]}, "run_times": ["melt and quench of 2 cells with the learned potential PET-MAD, 64 runs (165 atoms): 2,324 to 6,083 s each on 4 vCPUs (AMD EPYC, Intel Xeon).", "r²SCAN relaxation, 128 runs (165 atoms): 109 to 715 s each on 16 vCPUs (AMD EPYC, Intel Xeon).", "HSE06 single point, 4 runs (165 atoms): 461 to 932 s each on 16 vCPUs (AMD EPYC, Intel Xeon)."]}